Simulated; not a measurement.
{"formula": "C7H7CuNO6", "space_group": "C2/c", "property": "band gap", "method": {"name": "HSE06, without phonons or spin–orbit coupling", "program": "dft", "known_error": "In our tests on nine magnetic oxides of copper, HSE06's gap was always wider than the measured one, by 1.4 eV on average."}, "notes": ["Excitations within a partly filled d shell can absorb light far below this gap.", "The remaining notes are on the crystal's structure and ground state.", "r²SCAN binds monovalent Cu in oxides too weakly against divalent Cu and the metal, by about 0.1 eV for each Cu atom in our test against measurement. So it makes Cu₂O unstable against CuO and Cu, though the real one is stable.", "r²SCAN+rVV10 can choose the wrong magnetic order, or give one to a crystal that really has none."], "caution": "The crystal's structure or ground state is in some doubt; see the notes after the results.", "values": {"band_gap_eV": 4.21, "gap_type": "direct", "valence_top_at": "Γ", "conduction_bottom_at": "Γ", "least_direct_gap_eV": 4.21, "sizes_of_the_largest_moments_within_atomic_spheres_μB": {"Cu": 0.78}}, "structure": {"cell": {"a": 10.082, "b": 11.804, "c": 6.843, "beta": 105.83}, "sites": [["N", "4e", 0, 0.1606, 0.25], ["H", "4e", 0, 0.8343, 0.25], ["H", "8f", -0.0773, 0.4056, 0.8874], ["H", "8f", 0.1096, 0.2746, 0.6004], ["H", "8f", 0.1959, 0.1532, 0.2147], ["Cu", "4e", 0, 0.3376, 0.25], ["C", "4e", 0, 0.926, 0.25], ["C", "8f", 0.1108, 0.1028, 0.2336], ["C", "8f", 0.1167, 0.0148, 0.7389], ["C", "8f", 0.2438, 0.0778, 0.7297], ["O", "8f", 0.0406, 0.3342, 0.5428], ["O", "8f", 0.1444, 0.4761, 0.2484], ["O", "8f", 0.2345, 0.1825, 0.7005]], "relaxed_in": "r²SCAN+rVV10", "starting_structure": "a measured one from the Crystallography Open Database"}, "ground_state": {"method": "r²SCAN+rVV10", "program": "dft", "energy_above_hull_meV_per_atom": 157, "band_gap_eV": 1.59, "magnetic_order": "ferromagnetic", "kind_of_order_is_decided_in_this_method": false}, "notes_on_the_results": {"notes": ["Both edges belong to the minority spin.", "The remaining notes are on the crystal's structure and ground state.", "Its volume ends 10% smaller than in the measured structure from which it began. The calculation leaves out thermal and zero-point expansion.", "The magnetic order is undecided, since the lowest states are too close to rank with confidence.", "The gap depends on the order: in r²SCAN+rVV10 and on the same k-points, another state, with opposed spins and no net moment, has a gap that is 0.14 eV wider."]}, "run_times": {"this_property": ["HSE06 single point with band energies (44 atoms, 3×3×3 k-mesh, bands at 5 k-points, spin-polarised): 89 s on 16 vCPUs (AMD EPYC)."]}}